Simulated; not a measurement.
{"series": "The I1 stacking fault on (0 0 0 1) in hcp Hf, by biaxial strain", "what_changes": "the biaxial strain", "about": "These values are gathered from the members' own records, and the series may have further members that aren't given here. A pair of members is compared in the methods that have both. The methods disagree on it if two put it in opposite orders, each by more than any stated margin, and it's otherwise too close to tell if one is within that margin. Signs are counted likewise. A percentage is null where the mean size is within the margin. Agreement between methods doesn't show that they're right.", "quantities": [{"quantity": "the fault's energy, in mJ/m²", "methods_and_checks": [{"for": ["−2% of biaxial strain", "+2% of biaxial strain"], "about": "r²SCAN relaxed a member in the DFT code, with plane waves and PAW, and any other functional is a single point on that structure, scaled to its own volume but for HSE06 and TASK. The strain lies in the fault's plane, and the crystal is free along the normal. Against measured intrinsic faults in eight fcc metals, three of them from compilations, the median error was 7% (11 mJ/m²) in r²SCAN, 9% in PBEsol and 21% in RPBE. Other stackings weren't checked, nor any hcp metal but Co. The effect of strain or of carriers hasn't been checked against measurements."}, {"for": ["none"], "about": "r²SCAN relaxed a member in the DFT code, with plane waves and PAW, and any other functional is a single point on that structure, scaled to its own volume but for HSE06 and TASK. Against measured intrinsic faults in eight fcc metals, three of them from compilations, the median error was 7% (11 mJ/m²) in r²SCAN, 9% in PBEsol and 21% in RPBE. Other stackings weren't checked, nor any hcp metal but Co."}], "members": [{"member": "−2% of biaxial strain", "r2SCAN": 193.0, "PBEsol": 185.0, "RPBE": 161.0, "LDA": 198.0}, {"member": "none", "r2SCAN": 201.0, "PBEsol": 190.0, "RPBE": 169.0, "LDA": 202.0}, {"member": "+2% of biaxial strain", "r2SCAN": 214.0, "PBEsol": 200.0, "RPBE": 181.0, "LDA": 210.0}], "agreement": {"margin": 2.0, "all methods": {"on_each_member's_sign": {"agree": 3, "disagree": 0}, "on_each_pair's_order": {"agree": 3, "disagree": 0}}, "PBEsol against r2SCAN": {"on_each_member's_sign": {"agree": 3, "disagree": 0}, "on_each_pair's_order": {"agree": 3, "disagree": 0}, "mean_difference": -11.0, "mean_absolute_difference_as_percent_of_the_mean_size": 5.4, "mean_absolute_difference_in_changes_between_members_as_percent_of_their_mean_size": 28.6}, "RPBE against r2SCAN": {"on_each_member's_sign": {"agree": 3, "disagree": 0}, "on_each_pair's_order": {"agree": 3, "disagree": 0}, "mean_difference": -32.3, "mean_absolute_difference_as_percent_of_the_mean_size": 16.0, "mean_absolute_difference_in_changes_between_members_as_percent_of_their_mean_size": 4.8}, "LDA against r2SCAN": {"on_each_member's_sign": {"agree": 3, "disagree": 0}, "on_each_pair's_order": {"agree": 3, "disagree": 0}, "mean_difference": 0.667, "mean_absolute_difference_as_percent_of_the_mean_size": 1.6, "mean_absolute_difference_in_changes_between_members_as_percent_of_their_mean_size": 42.9}}}]}